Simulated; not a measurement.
{"formula": "C12H12HoNaO12", "space_group": "C222_1", "property": "electric field gradients and quadrupole couplings", "method": {"name": "r²SCAN+rVV10", "program": "our DFT code", "known_error": "In our tests on 74 crystals, 83 quadrupole couplings of various elements lay typically 10% from the measured ones, and within 25% four times in five, though small ones can be far off."}, "notes": ["The gradients are for atoms at rest. Vzz is the tensor's principal value of largest size. A coupling is the size of eQVzz/h, for the isotope's tabulated quadrupole moment Q (Stone, IAEA, INDC(NDS)-0833, 2021). A site's number counts its element's sites in the structure's order.", "Our tests had no ²H. Where water or a CH₃, NH₃ or NH₄ group turns, a measured coupling is an average, and can be far smaller.", "Any hyperfine field from the 4f moments of Ho is left out.", "The remaining notes are on the crystal's structure and ground state.", "Ho is calculated as trivalent, with its 4f electrons held in the core, so their moment and levels are left out. Its PAW file is pslibrary's, regenerated with an added f projector that was set by agreement with VASP.", "The gap in r²SCAN+rVV10 is usually too narrow, but the 4f levels that are left out, above all Pr's and Tb's, can really lie inside a wide gap, and make the real one narrower still."], "caution": "Some of these results are doubtful; see the notes after them.", "structure": {"cell": {"a": 6.774, "b": 30.247, "c": 7.364}, "sites": [["Na", "4b", 0, 0.1421, 0.25], ["Ho", "4b", 0, 0.6957, 0.25], ["H", "8c", 0.1204, 0.1037, 0.5957], ["H", "8c", 0.1101, 0.3499, 0.3855], ["H", "8c", 0.1081, 0.0983, 0.912], ["H", "8c", 0.2232, 0.2919, 0.2287], ["H", "8c", 0.1841, 0.0302, 0.7612], ["H", "8c", 0.1841, 0.0521, 0.2433], ["C", "4b", 0, 0.4155, 0.25], ["C", "4b", 0, 0.4648, 0.25], ["C", "4b", 0, 0.5567, 0.25], ["C", "4b", 0, 0.6056, 0.25], ["C", "8c", 0.0918, 0.2869, 0.3124], ["C", "8c", 0.1093, 0.2434, 0.4128], ["C", "8c", 0.1787, 0.4663, 0.7458], ["C", "8c", 0.1783, 0.488, 0.2561], ["O", "8c", 0.0098, 0.1007, 0.5134], ["O", "8c", 0.0439, 0.242, 0.5714], ["O", "8c", 0.0769, 0.3209, 0.445], ["O", "8c", 0.1595, 0.3952, 0.2847], ["O", "8c", 0.1617, 0.3732, 0.7556], ["O", "8c", 0.1848, 0.2108, 0.331]], "relaxed_in": "r²SCAN+rVV10", "starting_structure": "a measured one from the Crystallography Open Database"}, "values": {"sites": {"Na": {"Vzz_1e21_V_per_m2": -0.65, "asymmetry": 0.25, "Vzz_axis": "at 46° to its shortest bond (to O)", "isotope": "23Na", "quadrupole_coupling_size_MHz": 1.63, "highest_NQR_line_MHz": 0.822}, "Ho": {"Vzz_1e21_V_per_m2": null}, "H1": {"Vzz_1e21_V_per_m2": 4.07, "asymmetry": 0.12, "isotope": "2H", "quadrupole_coupling_size_MHz": 0.281, "highest_NQR_line_MHz": 0.219}, "H2": {"Vzz_1e21_V_per_m2": 2.43, "asymmetry": 0.19, "isotope": "2H", "quadrupole_coupling_size_MHz": 0.168, "highest_NQR_line_MHz": 0.134}, "H3": {"Vzz_1e21_V_per_m2": 3.79, "asymmetry": 0.13, "isotope": "2H", "quadrupole_coupling_size_MHz": 0.262, "highest_NQR_line_MHz": 0.205}, "H4": {"Vzz_1e21_V_per_m2": 2.5, "asymmetry": 0.07, "isotope": "2H", "quadrupole_coupling_size_MHz": 0.173, "highest_NQR_line_MHz": 0.133}, "H5": {"Vzz_1e21_V_per_m2": 2.91, "asymmetry": 0.06, "isotope": "2H", "quadrupole_coupling_size_MHz": 0.201, "highest_NQR_line_MHz": 0.154}, "H6": {"Vzz_1e21_V_per_m2": 2.87, "asymmetry": 0.06, "isotope": "2H", "quadrupole_coupling_size_MHz": 0.198, "highest_NQR_line_MHz": 0.152}, "C1": {"Vzz_1e21_V_per_m2": 3.99, "asymmetry": 0.42}, "C2": {"Vzz_1e21_V_per_m2": 2.59, "asymmetry": 0.54}, "C3": {"Vzz_1e21_V_per_m2": 2.48, "asymmetry": 0.56}, "C4": {"Vzz_1e21_V_per_m2": 3.91, "asymmetry": 0.43}, "C5": {"Vzz_1e21_V_per_m2": 3.71, "asymmetry": 0.38}, "C6": {"Vzz_1e21_V_per_m2": 4.14, "asymmetry": 0.34}, "C7": {"Vzz_1e21_V_per_m2": 3.45, "asymmetry": 0.1}, "C8": {"Vzz_1e21_V_per_m2": 3.21, "asymmetry": 0.12}, "O1": {"Vzz_1e21_V_per_m2": -14.5, "asymmetry": 0.85, "isotope": "17O", "quadrupole_coupling_size_MHz": 9.0, "highest_NQR_line_MHz": 2.44}, "O2": {"Vzz_1e21_V_per_m2": -12.9, "asymmetry": 0.41, "isotope": "17O", "quadrupole_coupling_size_MHz": 7.96, "highest_NQR_line_MHz": 2.32}, "O3": {"Vzz_1e21_V_per_m2": -15.7, "asymmetry": 0.89, "isotope": "17O", "quadrupole_coupling_size_MHz": 9.73, "highest_NQR_line_MHz": 2.62}, "O4": {"Vzz_1e21_V_per_m2": -12.5, "asymmetry": 0.63, "isotope": "17O", "quadrupole_coupling_size_MHz": 7.74, "highest_NQR_line_MHz": 2.18}, "O5": {"Vzz_1e21_V_per_m2": -11.3, "asymmetry": 0.72, "isotope": "17O", "quadrupole_coupling_size_MHz": 6.99, "highest_NQR_line_MHz": 1.94}, "O6": {"Vzz_1e21_V_per_m2": -12.5, "asymmetry": 0.74, "isotope": "17O", "quadrupole_coupling_size_MHz": 7.72, "highest_NQR_line_MHz": 2.13}}}, "ground_state": {"method": "r²SCAN+rVV10", "program": "our DFT code", "energy_above_hull_meV_per_atom": 132, "magnetic_order_without_4f_moments": "none"}, "notes_on_the_results": {"notes": ["In 10²¹ V/m², Vzz comes out as −7.62 (asymmetry 0.74) at Ho. That isn't given as a value, since the 4f electrons are frozen as a round shell, which leaves out their own gradient.", "Where the asymmetry is near 1, Vzz's sign and axis say little."]}, "run_times": {"this_property": ["Our DFT code, r²SCAN+rVV10 single point with electric field gradients (76 atoms, 60 k-points): 47 s on 16 vCPUs (AMD EPYC)."]}}